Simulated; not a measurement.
{"formula": "Tl2CeS2Br2", "space_group": "I4/mmm", "property": "relaxed structure and formation energy", "method": {"name": "r²SCAN+rVV10", "program": "our DFT code", "known_error": "On compounds with a large volume per atom in our tests, it missed measured formation enthalpies by 0.06 eV per atom and volumes by 1.7% on average. Its competing phases and elements may have used any of our builds. Put on one zero, their energies agreed within 0.13 meV per atom in nine of ten, but about one magnetic run in fifty ended in another state."}, "notes": ["A learned potential took the relaxation's first steps, and DFT finished it. No distortion of lower symmetry was looked for, except any that an order of spins or orbitals brings, so the crystal may be unstable against one.", "The values with spin–orbit coupling rest on a further run, with no atom moved. All the others leave it out. In our tests on six compounds, our DFT code and VASP differed by 0.01 eV per atom on average in the coupling's effect on the formation energy.", "The hull is built from a list of measured and predicted phases of these elements, in the same method. Most of those were relaxed by a learned potential and then loosely by DFT, which in a few left the potential's cell as it was.", "Without spin–orbit coupling, which lowers free atoms of Tl, Pb, Bi and Po, the cohesive energy is too high.", "Our list of phases has no other structure of this formula, so none was compared.", "r²SCAN leaves the 4f electron of trivalent Ce at the Fermi level, which can make an insulator a metal. A partly filled 4f shell has several states in r²SCAN, and a calculation can end in one that is up to 0.1 eV per atom above the lowest.", "Without spin–orbit coupling, a narrow gap in r²SCAN+rVV10 of a compound of Sb, Te, Hg or Tl can be too wide as well as too narrow.", "With spin–orbit coupling a gap in r²SCAN+rVV10 is usually too narrow, so it needn't be nearer the real one than the gap without."], "caution": "Some of these results are doubtful; see the notes after them.", "values": {"formation_energy_eV_per_atom": -1.311, "energy_above_hull_meV_per_atom": 122, "cohesive_energy_eV_per_atom": 3.91, "band_gap_eV": 0.93, "gap_is_direct": false, "least_direct_gap_eV": 0.95, "density_g_per_cm3": 5.57, "volume_Å3_per_atom": 32.92, "magnetic_order": "none", "formation_energy_with_spin_orbit_eV_per_atom": -1.263, "band_gap_with_spin_orbit_eV": 0.82, "least_direct_gap_with_spin_orbit_eV": 0.82, "dimensions_of_bonding": 3, "is_polar": false, "nearest_neighbours_Å": {"Ce–S": 2.65, "Ce–Br": 2.84, "Tl–Br": 3.34}, "neighbours": {"Tl": "5 Br (1 at 3.34 and 4 at 3.83 Å) and 4 S at 3.34 Å", "Ce": "4 S at 2.65 Å and 2 Br at 2.84 Å [CeS₄Br₂ octahedron]", "S": "2 Ce at 2.65 Å (180° apart) and 4 Tl at 3.34 Å", "Br": "1 Ce at 2.84 Å and 5 Tl (1 at 3.34 and 4 at 3.83 Å)"}, "lowest_mixture_of_other_formulas": [{"formula": "TlBr", "space_group": "Pm-3m", "share_of_atoms": 0.496, "formation_energy_eV_per_atom": -0.954, "structure_is_from": "the Materials Project"}, {"formula": "Ce3S5", "space_group": "Pnma", "share_of_atoms": 0.241, "formation_energy_eV_per_atom": -2.321, "structure_is_by_analogy": true}, {"formula": "TlCe2S6", "space_group": "Immm", "share_of_atoms": 0.203, "formation_energy_eV_per_atom": -1.504, "structure_is_by_analogy": true}, {"formula": "Tl2CeBr5", "space_group": "Pnma", "share_of_atoms": 0.06, "formation_energy_eV_per_atom": -1.604, "structure_is_from": "Alexandria"}], "energy_above_that_mixture_meV_per_atom": 122}, "structure": {"cell": {"a": 5.292, "c": 16.461}, "sites": [["Tl", "4e", 0, 0, 0.3758], ["Ce", "2a", 0, 0, 0], ["S", "4c", 0, 0.5, 0], ["Br", "4e", 0, 0, 0.1728]], "relaxed_in": "r²SCAN+rVV10", "before_relaxation": {"source": "a calculated one from the Alexandria database", "space_group": "I4/mmm", "cell": {"a": 5.351, "c": 16.852}, "sites": [["Tl", "4e", 0, 0, 0.3767], ["Ce", "2a", 0, 0, 0], ["S", "4c", 0, 0.5, 0], ["Br", "4e", 0, 0, 0.1695]]}}, "notes_on_the_results": {"notes": ["Through its 4 S and 5 Br, Tl shares faces with 5 Tl and 4 Ce, edges with 4 Tl, and corners with 8 Tl and 1 Ce. Through its 4 S and 2 Br, Ce shares faces with 8 Tl, and corners with 2 Tl and 4 Ce (Ce–S–Ce 180°).", "The formation energy is relative to hcp Tl, fcc Ce, orthorhombic S₈ and solid Br₂.", "No moments survive from a start with parallel spins.", "The band gap is indirect, from the zone-boundary point k = (0.5, 0.5, 0.5) to the zone-boundary point k = (0.5, 0, 0.5). The least direct gap lies at the zone-boundary point k = (0.5, 0.5, 0). Here k is in the reciprocal axes of the conventional cell.", "Its Ce comes out tetravalent, with no moment, which is doubtful in a compound without N, O, F or Cl: in our tests Ce was trivalent in all 30 such compounds that had a gap and a measured structure, though most of their formulas ask for that. So the real crystal, if it exists, may have moments on Ce, and then a narrower gap or none, whatever the method's usual error."]}, "run_times": {"relaxation_and_ground_state": ["The learned potential PET-MAD, first guess at the structure, which DFT may not use (7 atoms): 11 s on 4 vCPUs (AMD EPYC).", "Our DFT code, r²SCAN+rVV10 single point, 3 runs (7 atoms): from 9 s (75 k-points) to 15 s (36 k-points, spin-polarised) on 4 vCPUs (Intel Xeon), summing to 38 s.", "Our DFT code, r²SCAN+rVV10 relaxation (7 atoms, 72 k-points, 7 steps): 12 s on 4 vCPUs (Intel Xeon).", "Our DFT code, r²SCAN+rVV10 relaxation (7 atoms, 200 k-points, 2 steps): 7 s on 16 vCPUs (Intel Xeon).", "Our DFT code, r²SCAN+rVV10 single point with band energies, 2 runs (7 atoms, 100 k-points): 7 s (bands at 13 k-points) and 19 s (bands at 62 k-points) on 4 vCPUs (Intel Xeon).", "Our DFT code, r²SCAN+rVV10+SOC single point with band energies, 2 runs (7 atoms, 75 k-points): 9 s (bands at 10 k-points) and 10 s (with a search for the band edges over many further k-points) on 16 vCPUs (Intel Xeon).", "Together these used 13 vCPU-minutes."]}}